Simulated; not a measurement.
{"formula": "NiRuSbO6", "space_group": "P-31c", "property": "Mössbauer parameters", "of": {"nucleus": "121Sb"}, "method": {"name": "r²SCAN", "program": "dft", "known_error": "In our tests its isomer shifts missed 16 measured ones by 0.5 mm/s on average, and its quadrupole couplings missed 83 measured ones of various elements, three of them Sb's, by 10% in the median."}, "notes": ["The parameters are for atoms at rest. Velocities are for the γ ray of 37.13 keV. They are calculated without the U, on the structure and in the magnetic order that r²SCAN+U gave. The coupling is eQVzz, for the ground level's tabulated quadrupole moment Q of −543 mb (Stone, IAEA, INDC(NDS)-0833, 2021).", "The hyperfine field rests on the calculated magnetic order, leaves out its orbital and dipolar parts, and isn't given as a value. At Sb in Pd₂MnSb it was 15% too large (Phys. Rev. C 13, OSTI 7362589).", "The isomer shift is against InSb, from the density at the nucleus by a straight line that is fitted to the measured shifts of 16 sites. In our tests that line put InSb itself at +0.47 mm/s, and not at zero. How well it ranks similar crystals hasn't been tested.", "Spin–orbit coupling is left out, which can move the gradients at and beside Sb. In our tests it moved some heavy elements' by next to nothing, and Bi's in Bi₂Se₃ by over half.", "The gradients are those of the magnetic state, whose order, uneven filling of the orbitals or slight distortion can give a site a gradient or an asymmetry that the structure's symmetry forbids.", "The remaining notes are on the crystal's structure and ground state.", "The magnetic orders were compared without spin–orbit coupling, which is strong on Ru, and can change which is lowest.", "r²SCAN+U can choose the wrong magnetic order, or give one to a crystal that really has none."], "caution": "The crystal's structure or ground state is in some doubt; see the notes after the results.", "structure": {"cell": {"a": 5.118, "c": 8.76}, "sites": [["Ni", "2b", 0, 0, 0], ["Ru", "2c", "1/3", "2/3", 0.25], ["Sb", "2d", "2/3", "1/3", 0.25], ["O", "12i", 0.0057, 0.3515, 0.1302]], "relaxed_in": "r²SCAN+U (U = 2.4 eV on Ni)", "starting_structure": "a calculated one from the Alexandria database"}, "values": {"sites": {"Sb": {"isomer_shift_mm_per_s": 7.05, "quadrupole_coupling_mm_per_s": -2.41, "Vzz_1e21_V_per_m2": 5.49, "asymmetry": 0.25, "Vzz_axis": "along c", "contact_hyperfine_field_T": null}}}, "ground_state": {"method": "r²SCAN+U", "program": "dft", "energy_above_hull_meV_per_atom": 93, "magnetic_order": "antiferromagnetic"}, "notes_on_the_results": {"notes": ["At Sb the calculation gives a contact hyperfine field of size 14.9 T.", "By Löwdin's projections, Sb's valence shell holds 1.03 s and 1.75 p electrons, of which the p orbital along the axis of Vzz holds 0.57 electrons, and the two across it 0.59 each on average. These counts move charge from anions to cations, so they compare only between sites with like neighbours, and to about 0.03 electron. In our tests an imbalance of under 0.2 electron followed the gradient poorly. In a few test crystals an s electron was worth about −19 mm/s of shift, and a p electron +1.", "The remaining notes are on the crystal's structure and ground state.", "The crystal has moments on Ru, which has no U, and in our tests on such compounds the gap in r²SCAN+U was typically a third of HSE06's."]}, "run_times": {"this_property": ["r²SCAN single point, 2 runs (36 atoms, spin-polarised): 12 s (24 k-points) and 22 s (90 k-points) on 16 vCPUs (AMD EPYC).", "r²SCAN single point with electric field gradients (36 atoms, 90 k-points, spin-polarised): 41 s on 16 vCPUs (AMD EPYC).", "r²SCAN single point (36 atoms, 90 k-points, spin-polarised): 53 s on 16 vCPUs (AMD EPYC).", "Together these used 34 vCPU-minutes."]}}